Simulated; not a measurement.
{"formula": "Mg2SiS4", "space_group": "Pnma", "property": "point defect", "of": {"defect": "F on S's site", "site": ["S", "4c", 0.4078, 0.25, 0.2611]}, "method": {"name": "r²SCAN supercell at one k-point, searched from several starting structures in PBEsol, corrected for its size, and set against HSE06's band edges", "program": "VASP 6.6.1, with our DFT code for the band edges and the permittivity, and pydefect 0.10.1 for the correction", "known_error": "Twenty donors' levels were 0.15 eV from measured ones on average, but the seven deeper than 0.1 eV were 0.4 off and the worst 1.4; formation energies were 0.5 eV off for Schottky and Frenkel pairs, nearly all in halides, and a like calculation of neutral oxygen vacancies was 0.8 eV off."}, "notes": ["The remaining notes are on the crystal's structure and ground state.", "The gap in r²SCAN is typically 20 to 30% too narrow, by our tests."], "caution": "Some of these results are doubtful; see the notes after them.", "values": {"host_band_gap_eV": 4.03, "stable_charges": [1, -1], "transition_levels": [{"charges": "+1/-1", "above_valence_band_eV": 2.73, "below_conduction_band_eV": 1.3}], "formation_energy_with_fermi_level_at_valence_band_top_eV": {"+1": -0.78, "0": 2.12, "-1": 4.68}, "formation_energy_with_fermi_level_in_mid_gap_eV": 1.23, "growth_for_these_energies": {"favours_the_defect": "most", "chemical_potentials_from_elements_at_0_K_eV": {"F": -4.57, "S": -1.14}, "in_equilibrium_with": ["elemental Si", "solid MgF₂ from the Materials Project"]}, "capture_of_a_carrier": {"charge_before": -1, "captures": "hole", "zero_phonon_line_eV": 2.56, "relaxation_energy_eV": 0.88, "mean_phonon_energy_meV": 42, "huang_rhys_factor": 21.1, "classical_barrier_to_nonradiative_capture_eV": 0.79, "emission_peak_if_radiative_eV": 1.68, "emission_width_at_300_K_eV": 0.55}}, "structure": {"cell": {"a": 12.722, "b": 7.434, "c": 5.926}, "sites": [["Mg", "4a", 0, 0, 0], ["Mg", "4c", 0.2312, 0.25, 0.4927], ["Si", "4c", 0.4105, 0.25, 0.9059], ["S", "4c", 0.065, 0.25, 0.739], ["S", "4c", 0.4078, 0.25, 0.2611], ["S", "8d", 0.1661, 0.5242, 0.2533]], "relaxed_in": "r²SCAN", "starting_structure": "a calculated one from the Materials Project"}, "ground_state": {"method": "r²SCAN", "program": "our DFT code", "energy_above_hull_meV_per_atom": 0, "magnetic_order": "none"}, "notes_on_the_results": {"notes": ["Charges from +1 to −1 were calculated, in a supercell of 56 atoms whose images lie 9.5 Å apart. There, at one mean-value k-point, away from Γ, VASP relaxed ten defect structures with PBEsol, and then, with r²SCAN, the best at each charge that the defect held. A relaxation stops, often at its first step in the second functional, once it is predicted to gain under 4 meV more in the first or 8 meV in the second, and that gain is counted. One that runs out of steps may have up to 50 meV left. The size correction (after Kumagai and Oba) uses a static permittivity of 8.5 to 9.5 by axis. Of three sites it is on the one that is lowest at a charge of +1, by 0.08 and 0.14 eV in PBEsol. Its other charges were started only there, and on another site its levels may differ.", "Aligned by the mean electrostatic potential, HSE06's valence-band top lies 0.46 eV below r²SCAN's, and its conduction-band bottom 0.11 eV above r²SCAN's, whose gap is 3.46 eV with the supercell's settings. Unless it is said below, a deep level stays put while those edges move, so its depth changes by that edge's shift.", "The level (+1/−1) takes more than one electron at once (negative U), and there the charge 0 lies 0.17 eV higher.", "At a charge of +1, it has 1 Si at 1.64 Å, where S had 1 Si at 2.11 Å and 3 Mg at 2.62 Å (of which 3 Mg are now 3.17 to 3.28 Å away), and lies 0.6 Å off the site. At a charge of −1, it has 3 Mg at 2.06 to 2.13 Å, where S had 1 Si at 2.11 Å and 3 Mg at 2.62 Å (of which 1 Si is now 2.84 Å away), and lies 0.9 Å off the site.", "At a charge of −1 the defect can capture a hole from the valence-band top, which frees 2.56 eV. The atoms then move, by 2.2 amu^½ Å in mass-weighted distance, and give 0.88 eV to phonons, so the emission peaks at 1.68 eV. Of that relaxation, 0.19 eV is the correction for the cell's size, mostly for the ions' polarisation beyond it. The motion and its forces are only those within the cell. By the forces that set off that motion, the phonons' mean energy is 42 meV, and so the Huang–Rhys factor is 21. That makes the band 0.45 eV wide at half its height in the cold, and 0.55 eV at 300 K. The two states' parabolas cross 0.79 eV up, which is the classical barrier to capture without light. Any error in HSE06's gap passes into these energies. This capture is at the level (0/−1), 2.56 eV above the valence-band top and 1.47 eV below the conduction-band bottom. That isn't among the levels above, since the state at a charge of 0 misses being stable by 0.17 eV where it comes nearest. In that state, with one unpaired electron and 51% of the atoms' spin on one Si, it has 3 Mg at 2.10 to 2.19 Å, where S had 1 Si at 2.11 Å and 3 Mg at 2.62 Å (of which 1 Si is now 2.94 Å away), and lies 0.7 Å off the site. Stiff modes rule the phonons' mean energy, so the Huang–Rhys factor is a lower bound. In our tests in GaN, this method's emission peaks were 0.15 to 0.9 eV too low.", "F₂ is taken as no richer than at 1000 K and 1 bar, and all else is at 0 K. With the Fermi level less than 0.78 eV above the valence-band top its energy is below zero, so it would form until it had pushed the Fermi level back.", "Only the nearest neighbours are listed, so longer bonds may be left out. HSE06 often makes so wide a gap too narrow, by a few tenths of an eV or, in the widest, by over 2 eV, so levels may lie further from one edge or both than is given, and one just inside the true gap may be missed. The edges' error also passes into the formation energies of charged states, and of those with a shallow or localised carrier."]}, "run_times": {"this_property": ["Our DFT code, r²SCAN single point (28 atoms, 16 k-points): 14 s on 4 vCPUs (AMD EPYC).", "Our DFT code, HSE06 single point (28 atoms, 18 k-points): 57 s on 32 vCPUs (AMD EPYC).", "Our DFT code, r²SCAN single point with band energies (28 atoms, 40 k-points, bands at 4 k-points): 11 s on 16 vCPUs (AMD EPYC).", "Our DFT code, r²SCAN DFPT Γ-point phonons, permittivity and Born charges with their ground state (28 atoms, 16 k-points, further k-points of its own for the field's response): 87 s on 16 vCPUs (AMD EPYC).", "pydefect, finite-size charge corrections, 10 runs: 2 to 3 s each on 4 vCPUs (Intel Xeon), summing to 21 s.", "Its runs, timed or not, include those on the perfect crystal, and any on an element, but not those behind its hull of competing phases."]}}